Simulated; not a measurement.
{"formula": "KMo3O9", "space_group": "C2/m", "property": "an insulator's gap by GW with its levels iterated, and r²SCAN's screening held", "method": {"name": "evGW₀, starting from the crystal as relaxed in r²SCAN", "program": "VASP 6.6.1; our DFT code", "as_run": ["evGW₀, by VASP on top of our DFT code's G₀W₀, on the structure that r²SCAN relaxed in our DFT code, without spin–orbit coupling or phonons. The levels in G are iterated, while the orbitals and the screening stay r²SCAN's."], "by_quantity": ["band gap, least direct gap: evGW₀"], "in_general": "The quasiparticle levels are put back into the Green's function until they reproduce themselves, while the orbitals and the screening stay r²SCAN's. That suits s and p semiconductors, and fails where r²SCAN's bands are poor. Spin–orbit coupling and phonons are left out. On nine simple solids it missed measured gaps, with phonons' effect removed, by 0.1 eV on average and 0.4 at worst. Our DFT code calculates the first step and VASP the further cycles. Our own scripts extrapolate the first step in plane waves and k-points, add the cycles' change, and interpolate onto denser bands."}, "notes": ["evGW₀, by VASP on top of our DFT code's G₀W₀, on the structure that r²SCAN relaxed in our DFT code, without spin–orbit coupling or phonons. The levels in G are iterated, while the orbitals and the screening stay r²SCAN's."], "structure": {"cell": {"a": 14.605, "b": 7.658, "c": 6.397, "beta": 92.57}, "sites": [["K", "4i", 0.1896, 0, 0.8379], ["Mo", "4i", 0.3765, 0, 0.3617], ["Mo", "8j", 0.0602, 0.2402, 0.2663], ["O", "4g", 0, 0.2408, 0], ["O", "4i", 0.0384, 0, 0.2955], ["O", "4i", 0.2755, 0, 0.4841], ["O", "4i", 0.3481, 0, 0.1012], ["O", "4i", 0.461, 0, 0.6951], ["O", "8j", 0.0829, 0.2632, 0.5865], ["O", "8j", 0.17, 0.2373, 0.1988]], "relaxed_in": "r²SCAN", "starting_structure": "a measured one from the Crystallography Open Database"}, "values": {"band_gap_by_evGW₀_in_eV": 1.49, "least_direct_gap_by_evGW₀_in_eV": 1.57}, "notes_on_the_results": {"notes": ["Band gap by evGW₀: 1.49 eV, indirect, from the zone-boundary point k = (0.5, 0.5, 0) to the zone-boundary point k = (0.5, 0.5, −0.5). The least direct gap is 1.57 eV, at the zone-boundary point k = (0.5, 0.5, 0). Here k is in the reciprocal axes of the conventional cell.", "Between the two edge states r²SCAN gives a gap of 0.75 eV, one step of GW from it gives 1.39 and evGW₀ gives 1.49.", "One step keeps only the share Z of the correction, 0.71 at the top and 0.69 at the bottom, and iterating the levels restores part of the rest.", "Convergence: the first step is our DFT code's, extrapolated in its k-mesh and basis, with a remainder that is fitted to higher cutoffs in small cells. What the cycles add to it is VASP's, on 6 k-points with the screening cut off at 100 eV. The numerical error is about ±0.10 eV, its largest part from the first step's extrapolations."], "on_the_method": {"caveats": ["The numerical error is about ±0.10 eV, its largest part from the first step's extrapolations."], "uncertainty_of_the_calculation": {"band gap": "0.1 eV"}}}, "run_times": {"this_calculation": ["Our DFT code, G₀W₀@r²SCAN quasiparticle energies with their ground state, 3 runs (26 atoms): from 22 s (9 k-points, 916 bands, 100 eV screening cutoff) to 87 s (2 k-points, 3,507 bands, 260 eV screening cutoff) on 16 vCPUs (AMD EPYC), summing to 2.2 min.", "Our DFT code, G₀W₀@r²SCAN quasiparticle energies with their ground state, 3 runs (26 atoms, 2 k-points): from 14 s (916 bands, 100 eV screening cutoff) to 50 s (1,825 bands, 165 eV screening cutoff) on 4 vCPUs (AMD EPYC), summing to 92 s.", "Our DFT code, r²SCAN single point with band energies (26 atoms, 70 k-points, bands at 8 k-points): 11 s on 16 vCPUs (AMD EPYC)."]}}